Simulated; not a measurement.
{"formula": "ZnWO4", "space_group": "P2/c", "property": "relaxed structure and ground state", "method": {"name": "r²SCAN0", "program": "dft", "in_general": "The crystal is relaxed with density functional theory in a plane-wave PAW code, using r²SCAN0, a hybrid of r²SCAN with a quarter of exact exchange, with spin. DFT starts from a learned potential's guess (PET-MAD or PET-OMat) where that lies near the starting structure, and from the starting structure too where the guess goes far. A few collinear magnetic orders are tried wherever a moment survives, and the relaxation keeps the starting symmetry unless such an order lowers it. All this is at 0 K, for perfectly ordered crystals, without zero-point energy, spin–orbit coupling, a Hubbard U or long-range dispersion forces. Here r²SCAN relaxes each crystal first and searches its magnetic orders. r²SCAN0 then relaxes it again on a coarser k-mesh, and its energy is corrected to the usual mesh by the change that r²SCAN shows between the two. In HSE06, where we tested it, that leaves an error of about 2 meV per atom in an insulator, and up to 20 in a metal. Where both functionals give a crystal no moments and a gap of over 0.15 eV, and r²SCAN shows that the coarser mesh displaces its structure, that is corrected in the same way."}, "structure": {"cell": {"a": 4.661, "b": 5.692, "c": 4.886, "beta": 90.59}, "sites": [["Zn", "2e", 0, 0.181, 0.25], ["W", "2f", 0.5, 0.6833, 0.25], ["O", "4g", 0.2451, 0.1248, 0.598], ["O", "4g", 0.2845, 0.3944, 0.0627]], "relaxed_in": "r²SCAN0", "starting_structure": "a measured one from the Crystallography Open Database", "before_relaxation": {"space_group": "P2/c", "cell": {"a": 4.699, "b": 5.729, "c": 4.937, "beta": 90.61}, "sites": [["Zn", "2e", 0, 0.184, 0.25], ["W", "2f", 0.5, 0.6826, 0.25], ["O", "4g", 0.2435, 0.1223, 0.6004], ["O", "4g", 0.2831, 0.3949, 0.0637]]}}, "values": {"volume_Å3_per_atom": 10.8, "density_g_per_cm3": 8.03, "formation_energy_eV_per_atom": -2.114, "band_gap_eV": 5.6, "least_direct_gap_eV": 5.64, "magnetic_order": "none"}, "measured": ["Measured at 293 K: a = 4.699 Å, b = 5.729 Å, c = 4.937 Å and β = 90.61° (Acta Chemica Scandinavica, 1999; COD 1520641). The relaxed volume is 2.5% smaller. In the measured cell, the relaxed fractional coordinates put every atom within 0.02 Å of its measured place."], "notes_on_the_results": {"notes": ["Relaxed ZnWO₄: space group P2/c, 12 atoms in the primitive cell, 10.80 Å³ per atom, 8.03 g/cm³", "Neighbours: Zn has 6 O (2 at 2.02, 2 at 2.06 and 2 at 2.21 Å) [ZnO₆ octahedron, angles 76 to 106°]. W has 6 O (2 at 1.77, 2 at 1.89 and 2 at 2.13 Å) [WO₆ octahedron, uneven bonds, angles 74 to 104°]. O1 has 1 W at 1.77 Å and 2 Zn at 2.06 and 2.21 Å. O2 has 2 W at 1.89 and 2.13 Å and 1 Zn at 2.02 Å. The shortest Zn–Zn distance is 3.20 Å, W–W 3.21 Å and Zn–W 3.45 Å.", "Formation energy: −2.114 eV per atom, from hcp Zn (space group P6_3/mmc), bcc W (space group Im-3m) and O₂ molecules.", "Magnetism: no moments.", "r²SCAN had relaxed the crystal to 10.96 Å³ per atom.", "Band gap (r²SCAN0): 5.60 eV, indirect, from a point near k = (0, 0.17, 0.29) to the zone-boundary point k = (0, 0.5, 0). The least direct gap is 5.64 eV, at the zone-boundary point k = (0, 0.5, 0). On this structure r²SCAN's gap is 3.42 eV, and its least direct gap is 3.46 eV. Here k is in the reciprocal axes of the conventional cell."]}, "run_times": {"this_calculation": ["r²SCAN single point, 4 runs (12 atoms): from 3 s (36 k-points) to 16 s (72 k-points, spin-polarised) on 4 vCPUs (Intel Xeon), summing to 43 s.", "r²SCAN relaxation (12 atoms, 72 k-points, 8 steps): 29 s on 4 vCPUs (Intel Xeon).", "r²SCAN0 relaxation (12 atoms, 36 k-points, 6 steps): 1.8 min on 16 vCPUs (Intel Xeon).", "r²SCAN single point with band energies (12 atoms, 72 k-points, bands at 164 k-points): 7 s on 16 vCPUs (Intel Xeon).", "r²SCAN single point with band energies (12 atoms, 72 k-points, bands at 32 k-points): 7 s on 4 vCPUs (Intel Xeon).", "r²SCAN0 single point with band energies (12 atoms, 48 k-points, bands at 4 k-points): 78 s on 16 vCPUs (Intel Xeon).", "Together these used 57 vCPU-minutes."]}}